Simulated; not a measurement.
{"formula": "Hf2TiPt4Sb4", "space_group": "I-42m", "property": "electric field gradients and quadrupole couplings", "method": {"name": "r²SCAN", "program": "dft", "known_error": "In our tests on 74 crystals, 83 quadrupole couplings of various elements lay typically 10% from the measured ones, and within 25% four times in five, though small ones can be far off."}, "notes": ["The gradients are for atoms at rest. Vzz is the tensor's principal value of largest size. A coupling is the size of eQVzz/h, for the isotope's tabulated quadrupole moment Q (Stone, IAEA, INDC(NDS)-0833, 2021). A site's number counts its element's sites in the structure's order.", "Spin–orbit coupling is left out, which can move the gradients at and beside Hf, Pt and Sb. In our tests it moved some heavy elements' by next to nothing, and Bi's in Bi₂Se₃ by over half."], "caution": "The crystal's structure or ground state is in some doubt; see the notes after the results.", "values": {"sites": {"Hf": {"Vzz_1e21_V_per_m2": -1.12, "asymmetry": 0.0, "isotope": "177Hf", "quadrupole_coupling_size_MHz": 91.3, "highest_NQR_line_MHz": 19.6}, "Ti": {"Vzz_1e21_V_per_m2": -1.27, "asymmetry": 0.0, "isotope": "49Ti", "quadrupole_coupling_size_MHz": 7.6, "highest_NQR_line_MHz": 1.63}, "Pt": {"Vzz_1e21_V_per_m2": null}, "Sb1": {"Vzz_1e21_V_per_m2": -4.23, "asymmetry": 0.32, "Vzz_axis": "along c", "isotope": "121Sb", "quadrupole_coupling_size_MHz": 55.5, "highest_NQR_line_MHz": 16.3}, "Sb2": {"Vzz_1e21_V_per_m2": -8.78, "asymmetry": 0.34, "Vzz_axis": "at right angles to c", "isotope": "121Sb", "quadrupole_coupling_size_MHz": 115, "highest_NQR_line_MHz": 33.8}}}, "structure": {"cell": {"a": 6.305, "c": 12.387}, "sites": [["Hf", "4d", 0, 0.5, 0.25], ["Ti", "2a", 0, 0, 0], ["Pt", "8i", 0.2299, 0.2299, 0.1284], ["Sb", "4c", 0, 0.5, 0], ["Sb", "4e", 0, 0, 0.2685]], "relaxed_in": "r²SCAN", "starting_structure": "a calculated one from the Open Quantum Materials Database"}, "ground_state": {"method": "r²SCAN", "program": "dft", "energy_above_hull_meV_per_atom": 4, "magnetic_order": "none"}, "notes_on_the_results": {"notes": ["In 10²¹ V/m², Vzz comes out as +5.82 (asymmetry 0.22) at Pt. That isn't given as a value, since it's what is left of large parts that cancel, on which our codes have disagreed.", "By Löwdin's projections, Sb1's p orbital along the axis of Vzz holds 1.25 electrons, and the two across it 1.24 each on average; Sb2's p orbital along the axis of Vzz holds 1.25 electrons, and the two across it 1.17 each on average. These counts move charge from anions to cations, so they compare only between sites with like neighbours, and to about 0.03 electron. In our tests an imbalance of under 0.2 electron followed the gradient poorly.", "The remaining notes are on the crystal's structure and ground state.", "Without spin–orbit coupling, a narrow gap in r²SCAN of a compound of Sb, Te, Hg or Tl can be too wide as well as too narrow."]}, "run_times": {"this_property": ["r²SCAN single point with electric field gradients (11 atoms, 147 k-points): 21 s on 4 vCPUs (AMD EPYC).", "r²SCAN single point (11 atoms, 147 k-points): 29 s on 4 vCPUs (AMD EPYC).", "Together these used 3.3 vCPU-minutes."]}}